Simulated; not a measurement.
{"formula": "MnSnVCl6", "space_group": "P-31c", "property": "band gap", "method": {"name": "HSE06, without phonons or spin–orbit coupling, but for the values that name the coupling", "program": "dft", "known_error": "In our tests on 44 magnetic insulators of 3d metals, HSE06 missed the measured gap, mostly an edge of absorption, by 0.7 eV on average, and was usually too wide."}, "notes": ["Excitations within a partly filled d shell can absorb light far below this gap.", "That is with the moments along c, and is only an estimate, since a magnet's band edges may be other states in the two methods.", "The remaining notes are on the crystal's structure and ground state.", "r²SCAN+U+rVV10 can choose the wrong magnetic order, or give one to a crystal that really has none."], "values": {"band_gap_eV": 3.26, "gap_type": "indirect", "valence_top_at": "K", "conduction_bottom_at": "H", "least_direct_gap_eV": 3.3, "least_direct_gap_at": "H", "band_gap_with_spin_orbit_eV": 3.08, "sizes_of_the_largest_moments_within_atomic_spheres_μB": {"Mn": 4.5, "V": 2.49}}, "structure": {"cell": {"a": 6.471, "c": 12.145}, "sites": [["Mn", "2c", "1/3", "2/3", 0.25], ["Sn", "2b", 0, 0, 0], ["V", "2d", "2/3", "1/3", 0.25], ["Cl", "12i", 0.0047, 0.3638, 0.6332]], "relaxed_in": "r²SCAN+U+rVV10 (U = 1.7 eV on Mn and 1 eV on V)", "starting_structure": "a calculated one from the Alexandria database"}, "ground_state": {"method": "r²SCAN+U+rVV10", "program": "dft", "energy_above_hull_meV_per_atom": 29, "band_gap_eV": 2.53, "band_gap_with_spin_orbit_eV": 2.35, "magnetic_order": "antiferromagnetic"}, "notes_on_the_results": {"notes": ["At their nearest, the two edges' k-points lie 0.26 Å⁻¹ apart.", "The gap with spin–orbit coupling is HSE06's, less the 0.18 eV that the coupling takes from the gap in r²SCAN+U+rVV10 on this structure."]}, "run_times": {"this_property": ["HSE06 single point with band energies (18 atoms, 32 k-points, bands at 2 k-points, spin-polarised): 64 s on 16 vCPUs (AMD EPYC)."]}}